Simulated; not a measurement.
{"material": "amorphous Al₁O₀.₆N₀.₆ on 4H-SiC", "family": "amorphous insulators on GaN and silicon carbide", "design": {"channel": "4H-SiC", "host": "Al", "guest": null, "share": 0.1, "nitrogen": 0.5}, "what": "one periodic stack of amorphous Al₁O₀.₆N₀.₆ and 4H-SiC(0001), with two interfaces", "formula": "Al57C120H24N39O39Si120", "method": "Quenched from the melt with the learned potential PET-MAD, and partly relaxed in r²SCAN with the channel's inner planes held. The barriers use this stack's line-up, HSE06 edges for the channel, and dielectric-dependent PBE0 edges for the vibrating glass. The channel is two mirrored halves, whose backs are capped with hydrogen and face each other across a gap.", "check_against_measurements": {"summary": "Barriers for holes were compared with 18 photoemission values from three groups, mostly of simple oxides on GaN. A change of insulator within one group's values was 0.63 eV off, against 1.03 eV for predicting no change, but among the metal oxides alone it was hardly better than predicting no change. Barriers for electrons failed the same check (1.6 eV off, no better than no change), and oxynitrides, the interface's own dipole and the other properties are unchecked.", "properties": {"barrier for holes": {"bar": "missed, with an error in a change of 0.63 eV, where 0.5 was allowed and predicting no change gives 1.03", "least_change_taken_as_resolved": "0.65 eV"}}, "failed": {"barrier for electrons": "an error in a change of 1.63 eV, against a bar of 0.50 and 1.60 for predicting no change"}}, "known_limit": "Against 12 measured cases on GaN and SiC, ten of this method's conduction edges were within about 0.8 eV, as often high as low. MgO's was about 3 eV too low, and that of an oxide of Al and Ti 1.5 eV too high. So a change in the barrier for electrons between insulators was no better than predicting none.", "caveats": ["By our own rule, a cell is partly crystallised if its cations' strongest Bragg peak is over half a perfect crystal's. Glassy ones have 0.15 to 0.4 of it, and some lie between.", "The hybrid's gaps of these glasses can miss those of real films by about 2 eV either way. Silica's is 9.9 eV against a measured 8.9 (Afanas'ev and Stesmans, 2000), and MgO's barriers on GaN are 2.3 eV for holes and 0.1 for electrons, against a measured 1.2 and 2.8 (Supardan and colleagues, 2019)."], "against_photoemission": "This very pair wasn't compared. In the check's Al₂O₃ on 4H-SiC, the insulator's conduction edge over the channel's valence edge is 0.82 eV below one group's measured value, and the barrier for holes is 0.71 eV above one group's measured value. Nitrogen moves the valence edge, and this design may miss by another amount.", "quench_ps": 13.8, "partly_crystallised": false, "strongest_bragg_peak_of_the_cations": 0.494, "barriers_ev": {"electrons": -0.132, "holes": 1.691}, "r2scan_gap_at_one_k_point_ev": 2.458, "largest_force_left_ev_angstrom": 0.053, "structure_from_learned_potential": {"lattice_angstrom": [[9.228, 5.328, 0.0], [-9.228, 5.328, 0.0], [0.0, 0.0, 44.825]], "sites_fractional": [["Si", 0.9999, 0.5044, 0.6118], ["Si", 0.165, 0.8388, 0.613], ["Si", 0.0069, 0.0093, 0.6118], ["Si", 0.1692, 0.3406, 0.6116], ["Si", 0.3353, 0.6717, 0.6122], ["Si", 0.3366, 0.1727, 0.6096], ["Si", 0.5046, 0.5045, 0.6092], ["Si", 0.67, 0.8376, 0.6133], ["Si", 0.5005, 0.0041, 0.6111], ["Si", 0.6708, 0.3355, 0.6104], ["Si", 0.8348, 0.6702, 0.6112], ["Si", 0.8365, 0.1706, 0.6111], ["C", 0.1679, 0.6718, 0.5982], ["C", 0.3336, 0.0034, 0.5976], ["C", 0.1708, 0.1741, 0.5969], ["C", 0.3365, 0.5055, 0.5973], ["C", 0.5031, 0.8379, 0.5984], ["C", 0.5035, 0.3365, 0.5964], ["C", 0.6693, 0.6724, 0.5972], ["C", 0.8357, 0.0035, 0.5982], ["C", 0.6683, 0.1675, 0.5971], ["C", 0.8348, 0.5038, 0.5968], ["C", 0.0011, 0.8384, 0.5976], ["C", 0.0012, 0.3375, 0.5975], ["Si", 0.1666, 0.6676, 0.5558], ["Si", 0.3328, 0.9999, 0.5552], ["Si", 0.167, 0.1678, 0.555], ["Si", 0.3335, 0.501, 0.5552], ["Si", 0.5007, 0.8339, 0.5557], ["Si", 0.5005, 0.3337, 0.5546], ["Si", 0.6673, 0.6682, 0.5552], ["Si", 0.8334, 0.0001, 0.5557], ["Si", 0.667, 0.1665, 0.555], ["Si", 0.8339, 0.5009, 0.5551], ["Si", 0.0002, 0.834, 0.5555], ["Si", 0.0001, 0.334, 0.5553], ["C", 0.1667, 0.5, 0.5413], ["C", 0.3333, 0.8333, 0.5413], ["C", 0.1667, 1.0, 0.5413], ["C", 0.3333, 0.3333, 0.5413], ["C", 0.5, 0.6667, 0.5413], ["C", 0.5, 0.1667, 0.5413], ["C", 0.6667, 0.5, 0.5413], ["C", 0.8333, 0.8333, 0.5413], ["C", 0.6667, 1.0, 0.5413], ["C", 0.8333, 0.3333, 0.5413], ["C", 0.0, 0.6667, 0.5413], ["C", 0.0, 0.1667, 0.5413], ["Si", 0.1667, 0.5, 0.499], ["Si", 0.3333, 0.8333, 0.499], ["Si", 0.1667, 1.0, 0.499], ["Si", 0.3333, 0.3333, 0.499], ["Si", 0.5, 0.6667, 0.499], ["Si", 0.5, 0.1667, 0.499], ["Si", 0.6667, 0.5, 0.499], ["Si", 0.8333, 0.8333, 0.499], ["Si", 0.6667, 1.0, 0.499], ["Si", 0.8333, 0.3333, 0.499], ["Si", 0.0, 0.6667, 0.499], ["Si", 0.0, 0.1667, 0.499], ["C", 0.1667, 0.6667, 0.4849], ["C", 0.3333, 0.0, 0.4849], ["C", 0.1667, 0.1667, 0.4849], ["C", 0.3333, 0.5, 0.4849], ["C", 0.5, 0.8333, 0.4849], ["C", 0.5, 0.3333, 0.4849], ["C", 0.6667, 0.6667, 0.4849], ["C", 0.8333, 0.0, 0.4849], ["C", 0.6667, 0.1667, 0.4849], ["C", 0.8333, 0.5, 0.4849], ["C", 0.0, 0.8333, 0.4849], ["C", 0.0, 0.3333, 0.4849], ["Si", 0.1667, 0.6667, 0.4428], ["Si", 0.3333, 0.0, 0.4428], ["Si", 0.1667, 0.1667, 0.4428], ["Si", 0.3333, 0.5, 0.4428], ["Si", 0.5, 0.8333, 0.4428], ["Si", 0.5, 0.3333, 0.4428], ["Si", 0.6667, 0.6667, 0.4428], ["Si", 0.8333, 0.0, 0.4428], ["Si", 0.6667, 0.1667, 0.4428], ["Si", 0.8333, 0.5, 0.4428], ["Si", 0.0, 0.8333, 0.4428], ["Si", 0.0, 0.3333, 0.4428], ["C", 1.0, 0.5, 0.4289], ["C", 0.1667, 0.8333, 0.4289], ["C", 0.0, 0.0, 0.4289], ["C", 0.1667, 0.3333, 0.4289], ["C", 0.3333, 0.6667, 0.4289], ["C", 0.3333, 0.1667, 0.4289], ["C", 0.5, 0.5, 0.4289], ["C", 0.6667, 0.8333, 0.4289], ["C", 0.5, 1.0, 0.4289], ["C", 0.6667, 0.3333, 0.4289], ["C", 0.8333, 0.6667, 0.4289], ["C", 0.8333, 0.1667, 0.4289], ["Si", 1.0, 0.5, 0.3867], ["Si", 0.1667, 0.8333, 0.3867], ["Si", 0.0, 0.0, 0.3867], ["Si", 0.1667, 0.3333, 0.3867], ["Si", 0.3333, 0.6667, 0.3867], ["Si", 0.3333, 0.1667, 0.3867], ["Si", 0.5, 0.5, 0.3867], ["Si", 0.6667, 0.8333, 0.3867], ["Si", 0.5, 1.0, 0.3867], ["Si", 0.6667, 0.3333, 0.3867], ["Si", 0.8333, 0.6667, 0.3867], ["Si", 0.8333, 0.1667, 0.3867], ["C", 0.1667, 0.6667, 0.3726], ["C", 0.3333, 0.0, 0.3726], ["C", 0.1667, 0.1667, 0.3726], ["C", 0.3333, 0.5, 0.3726], ["C", 0.5, 0.8333, 0.3726], ["C", 0.5, 0.3333, 0.3726], ["C", 0.6667, 0.6667, 0.3726], ["C", 0.8333, 0.0, 0.3726], ["C", 0.6667, 0.1667, 0.3726], ["C", 0.8333, 0.5, 0.3726], ["C", 0.0, 0.8333, 0.3726], ["C", 0.0, 0.3333, 0.3726], ["H", 0.1667, 0.6667, 0.3487], ["H", 0.3333, 0.0, 0.3487], ["H", 0.1667, 0.1667, 0.3487], ["H", 0.3333, 0.5, 0.3487], ["H", 0.5, 0.8333, 0.3487], ["H", 0.5, 0.3333, 0.3487], ["H", 0.6667, 0.6667, 0.3487], ["H", 0.8333, 0.0, 0.3487], ["H", 0.6667, 0.1667, 0.3487], ["H", 0.8333, 0.5, 0.3487], ["H", 0.0, 0.8333, 0.3487], ["H", 0.0, 0.3333, 0.3487], ["Si", 0.9985, 0.5131, 0.9981], ["Si", 0.1688, 0.8395, 0.0], ["Si", 0.9922, 0.0005, 0.0028], ["Si", 0.164, 0.3414, 0.9982], ["Si", 0.3372, 0.6745, 0.0], ["Si", 0.321, 0.1633, 0.9992], ["Si", 0.4946, 0.4985, 0.9974], ["Si", 0.6644, 0.8331, 0.999], ["Si", 0.5025, 0.004, 0.9996], ["Si", 0.6653, 0.3345, 0.9999], ["Si", 0.8302, 0.6708, 0.9994], ["Si", 0.8341, 0.1737, 0.0008], ["C", 0.1671, 0.6725, 0.0138], ["C", 0.3335, 0.005, 0.0137], ["C", 0.1619, 0.1719, 0.0138], ["C", 0.3321, 0.5025, 0.013], ["C", 0.5017, 0.8381, 0.0145], ["C", 0.4939, 0.3316, 0.0119], ["C", 0.6609, 0.6654, 0.0136], ["C", 0.8277, 0.0017, 0.015], ["C", 0.6664, 0.1707, 0.0146], ["C", 0.8304, 0.503, 0.0137], ["C", 0.0005, 0.8366, 0.0142], ["C", 0.0009, 0.3435, 0.0132], ["Si", 0.1665, 0.6673, 0.0559], ["Si", 0.3335, 0.001, 0.056], ["Si", 0.1663, 0.1684, 0.0562], ["Si", 0.3334, 0.5004, 0.0555], ["Si", 0.5007, 0.8341, 0.0561], ["Si", 0.4989, 0.3332, 0.0554], ["Si", 0.665, 0.666, 0.0556], ["Si", 0.8315, 0.9997, 0.0565], ["Si", 0.6666, 0.1673, 0.0563], ["Si", 0.833, 0.5002, 0.0558], ["Si", 0.0001, 0.8334, 0.0562], ["Si", 0.0007, 0.3358, 0.0556], ["C", 0.1667, 0.5, 0.0701], ["C", 0.3333, 0.8333, 0.0701], ["C", 0.1667, 1.0, 0.0701], ["C", 0.3333, 0.3333, 0.0701], ["C", 0.5, 0.6667, 0.0701], ["C", 0.5, 0.1667, 0.0701], ["C", 0.6667, 0.5, 0.0701], ["C", 0.8333, 0.8333, 0.0701], ["C", 0.6667, 1.0, 0.0701], ["C", 0.8333, 0.3333, 0.0701], ["C", 0.0, 0.6667, 0.0701], ["C", 0.0, 0.1667, 0.0701], ["Si", 0.1667, 0.5, 0.1123], ["Si", 0.3333, 0.8333, 0.1123], ["Si", 0.1667, 1.0, 0.1123], ["Si", 0.3333, 0.3333, 0.1123], ["Si", 0.5, 0.6667, 0.1123], ["Si", 0.5, 0.1667, 0.1123], ["Si", 0.6667, 0.5, 0.1123], ["Si", 0.8333, 0.8333, 0.1123], ["Si", 0.6667, 1.0, 0.1123], ["Si", 0.8333, 0.3333, 0.1123], ["Si", 0.0, 0.6667, 0.1123], ["Si", 0.0, 0.1667, 0.1123], ["C", 0.1667, 0.6667, 0.1264], ["C", 0.3333, 0.0, 0.1264], ["C", 0.1667, 0.1667, 0.1264], ["C", 0.3333, 0.5, 0.1264], ["C", 0.5, 0.8333, 0.1264], ["C", 0.5, 0.3333, 0.1264], ["C", 0.6667, 0.6667, 0.1264], ["C", 0.8333, 0.0, 0.1264], ["C", 0.6667, 0.1667, 0.1264], ["C", 0.8333, 0.5, 0.1264], ["C", 0.0, 0.8333, 0.1264], ["C", 0.0, 0.3333, 0.1264], ["Si", 0.1667, 0.6667, 0.1685], ["Si", 0.3333, 0.0, 0.1685], ["Si", 0.1667, 0.1667, 0.1685], ["Si", 0.3333, 0.5, 0.1685], ["Si", 0.5, 0.8333, 0.1685], ["Si", 0.5, 0.3333, 0.1685], ["Si", 0.6667, 0.6667, 0.1685], ["Si", 0.8333, 0.0, 0.1685], ["Si", 0.6667, 0.1667, 0.1685], ["Si", 0.8333, 0.5, 0.1685], ["Si", 0.0, 0.8333, 0.1685], ["Si", 0.0, 0.3333, 0.1685], ["C", 1.0, 0.5, 0.1824], ["C", 0.1667, 0.8333, 0.1824], ["C", 0.0, 0.0, 0.1824], ["C", 0.1667, 0.3333, 0.1824], ["C", 0.3333, 0.6667, 0.1824], ["C", 0.3333, 0.1667, 0.1824], ["C", 0.5, 0.5, 0.1824], ["C", 0.6667, 0.8333, 0.1824], ["C", 0.5, 1.0, 0.1824], ["C", 0.6667, 0.3333, 0.1824], ["C", 0.8333, 0.6667, 0.1824], ["C", 0.8333, 0.1667, 0.1824], ["Si", 1.0, 0.5, 0.2247], ["Si", 0.1667, 0.8333, 0.2247], ["Si", 0.0, 0.0, 0.2247], ["Si", 0.1667, 0.3333, 0.2247], ["Si", 0.3333, 0.6667, 0.2247], ["Si", 0.3333, 0.1667, 0.2247], ["Si", 0.5, 0.5, 0.2247], ["Si", 0.6667, 0.8333, 0.2247], ["Si", 0.5, 1.0, 0.2247], ["Si", 0.6667, 0.3333, 0.2247], ["Si", 0.8333, 0.6667, 0.2247], ["Si", 0.8333, 0.1667, 0.2247], ["C", 0.1667, 0.6667, 0.2388], ["C", 0.3333, 0.0, 0.2388], ["C", 0.1667, 0.1667, 0.2388], ["C", 0.3333, 0.5, 0.2388], ["C", 0.5, 0.8333, 0.2388], ["C", 0.5, 0.3333, 0.2388], ["C", 0.6667, 0.6667, 0.2388], ["C", 0.8333, 0.0, 0.2388], ["C", 0.6667, 0.1667, 0.2388], ["C", 0.8333, 0.5, 0.2388], ["C", 0.0, 0.8333, 0.2388], ["C", 0.0, 0.3333, 0.2388], ["H", 0.1667, 0.6667, 0.2626], ["H", 0.3333, 0.0, 0.2626], ["H", 0.1667, 0.1667, 0.2626], ["H", 0.3333, 0.5, 0.2626], ["H", 0.5, 0.8333, 0.2626], ["H", 0.5, 0.3333, 0.2626], ["H", 0.6667, 0.6667, 0.2626], ["H", 0.8333, 0.0, 0.2626], ["H", 0.6667, 0.1667, 0.2626], ["H", 0.8333, 0.5, 0.2626], ["H", 0.0, 0.8333, 0.2626], ["H", 0.0, 0.3333, 0.2626], ["N", 0.5782, 0.8261, 0.84], ["O", 0.0075, 0.3107, 0.8081], ["O", 0.0216, 0.3553, 0.6967], ["N", 0.8581, 0.6591, 0.7636], ["Al", 0.8168, 0.3039, 0.8784], ["N", 0.7035, 0.8384, 0.7424], ["Al", 0.6978, 0.0164, 0.6769], ["N", 0.005, 0.5342, 0.9587], ["N", 0.8779, 0.6234, 0.8503], ["Al", 0.2128, 0.6894, 0.7316], ["Al", 0.9659, 0.7923, 0.8736], ["Al", 0.8666, 0.671, 0.8091], ["N", 0.4837, 0.6978, 0.9067], ["N", 0.6749, 0.3307, 0.6483], ["Al", 0.3817, 0.7102, 0.8253], ["Al", 0.54, 0.8487, 0.7351], ["Al", 0.7685, 0.8597, 0.8255], ["Al", 0.4391, 0.3964, 0.7189], ["Al", 0.6738, 0.1646, 0.9408], ["N", 0.3361, 0.6763, 0.6509], ["O", 0.8532, 0.2276, 0.7542], ["O", 0.6603, 0.3231, 0.9627], ["Al", 0.9956, 0.2672, 0.8465], ["O", 0.1507, 0.932, 0.8562], ["N", 0.8248, 0.8575, 0.8691], ["Al", 0.8364, 0.333, 0.671], ["O", 0.9872, 0.4212, 0.8595], ["Al", 0.4867, 0.1713, 0.8804], ["O", 0.9798, 0.0919, 0.9179], ["O", 0.1888, 0.543, 0.9162], ["Al", 0.5577, 0.3687, 0.9363], ["N", 0.6944, 0.5307, 0.9136], ["Al", 0.6861, 0.1891, 0.7348], ["O", 0.5196, 0.8556, 0.6945], ["O", 0.1813, 0.6855, 0.6929], ["O", 0.3187, 0.8364, 0.9171], ["N", 0.6852, 0.1766, 0.6943], ["Al", 0.61, 0.7339, 0.8748], ["O", 0.2029, 0.8471, 0.7472], ["N", 0.8247, 0.677, 0.9626], ["N", 0.0174, 0.0198, 0.6501], ["Al", 0.1888, 0.6889, 0.944], ["Al", 0.3683, 0.5426, 0.7619], ["O", 0.0816, 0.1721, 0.8616], ["N", 0.4709, 0.179, 0.9194], ["Al", 0.9072, 0.0479, 0.8817], ["N", 0.1755, 0.3508, 0.6499], ["N", 0.6621, 0.3185, 0.8652], ["O", 0.6856, 0.3503, 0.7465], ["O", 0.4926, 0.0072, 0.6487], ["Al", 0.0496, 0.7032, 0.7684], ["Al", 0.3382, 0.3495, 0.6673], ["Al", 0.6304, 0.02, 0.8476], ["O", 0.0434, 0.6632, 0.8064], ["N", 0.5222, 0.0191, 0.7485], ["Al", 0.535, 0.3509, 0.7667], ["N", 0.4875, 0.4892, 0.9572], ["Al", 0.3318, 0.5268, 0.941], ["Al", 0.1585, 0.5094, 0.6686], ["N", 0.9958, 0.5031, 0.6504], ["O", 0.1912, 0.8476, 0.9629], ["N", 0.677, 0.8383, 0.653], ["N", 0.8316, 0.6692, 0.65], ["Al", 0.7046, 0.5105, 0.8728], ["Al", 0.0397, 0.5951, 0.8441], ["Al", 0.5778, 0.2634, 0.8281], ["Al", 0.6635, 0.6571, 0.9438], ["Al", 0.5257, 0.5259, 0.8189], ["N", 0.8401, 0.1835, 0.9628], ["N", 0.1891, 0.3612, 0.7537], ["Al", 0.123, 0.1557, 0.9472], ["O", 0.8384, 0.0238, 0.8017], ["N", 0.6697, 0.8317, 0.9598], ["N", 0.5244, 0.5116, 0.7514], ["O", 0.5116, 0.4977, 0.6463], ["N", 0.1997, 0.1955, 0.6963], ["Al", 0.3526, 0.004, 0.9416], ["O", 0.5225, 0.352, 0.6896], ["O", 0.9417, 0.8649, 0.8108], ["N", 0.3471, 0.6835, 0.9622], ["O", 0.9801, 0.011, 0.9664], ["N", 0.3735, 0.2078, 0.7448], ["Al", 0.5016, 0.998, 0.7883], ["Al", 0.3537, 0.0268, 0.7347], ["Al", 0.312, 0.692, 0.8932], ["N", 0.6446, 0.136, 0.8112], ["O", 0.4026, 0.5141, 0.6935], ["O", 0.9331, 0.8376, 0.6998], ["Al", 0.1859, 0.0319, 0.6709], ["O", 0.6782, 0.0115, 0.9193], ["Al", 0.1864, 0.3409, 0.796], ["N", 0.2436, 0.6985, 0.8548], ["Al", 0.8438, 0.5186, 0.7361], ["N", 0.3704, 0.6982, 0.747], ["O", 0.5765, 0.5624, 0.8576], ["Al", 0.5291, 0.1799, 0.674], ["O", 0.839, 0.3195, 0.9167], ["O", 0.0056, 0.7262, 0.9067], ["O", 0.3399, 0.1813, 0.6475], ["O", 0.4708, 0.0063, 0.8649], ["O", 0.8352, 0.5204, 0.6956], ["O", 0.3884, 0.1809, 0.8481], ["N", 0.3549, 0.5327, 0.8062], ["Al", 0.3279, 0.8445, 0.67], ["Al", 0.8785, 0.9331, 0.7245], ["Al", 0.8282, 0.1814, 0.7934], ["N", 0.1638, 0.848, 0.652], ["Al", 0.6955, 0.6838, 0.7613], ["O", 0.6847, 0.6872, 0.8037], ["Al", 0.5188, 0.8479, 0.9388], ["O", 0.2773, 0.1336, 0.9615], ["N", 0.0308, 0.5459, 0.7448], ["O", 0.3507, 0.018, 0.6937], ["Al", 0.0296, 0.3727, 0.7382], ["Al", 0.9957, 0.6664, 0.6702], ["O", 0.0233, 0.0354, 0.7505], ["N", 0.5729, 0.3938, 0.8051], ["Al", 0.2954, 0.8919, 0.848], ["O", 0.8655, 0.0473, 0.6959], ["Al", 0.4938, 0.6928, 0.6726], ["Al", 0.9863, 0.3603, 0.9435], ["Al", 0.005, 0.0247, 0.7904], ["Al", 0.199, 0.117, 0.8418], ["N", 0.1731, 0.1688, 0.8048], ["Al", 0.8583, 0.8494, 0.6653], ["N", 0.8156, 0.1387, 0.8629], ["O", 0.838, 0.1745, 0.6487], ["Al", 0.0348, 0.1872, 0.6756], ["N", 0.1603, 0.3422, 0.9573], ["N", 0.5079, 0.0075, 0.9615], ["Al", 0.1904, 0.1915, 0.7389], ["Al", 0.885, 0.6039, 0.9338], ["Al", 0.6811, 0.4891, 0.6671], ["Al", 0.8205, 0.0137, 0.9449], ["O", 0.3619, 0.8713, 0.8103]]}, "structure_after_r2scan": {"lattice_angstrom": [[9.228, 5.328, 0.0], [-9.228, 5.328, 0.0], [0.0, 0.0, 44.825]], "sites_fractional": [["Si", 0.9995, 0.499, 0.612], ["Si", 0.1647, 0.8332, 0.6132], ["Si", 0.0065, 0.0041, 0.6118], ["Si", 0.1692, 0.3354, 0.6117], ["Si", 0.335, 0.6665, 0.612], ["Si", 0.3363, 0.1678, 0.6097], ["Si", 0.5038, 0.4996, 0.6094], ["Si", 0.6696, 0.8326, 0.6131], ["Si", 0.5005, 0.9993, 0.611], ["Si", 0.6704, 0.3305, 0.6107], ["Si", 0.8336, 0.6645, 0.6113], ["Si", 0.8364, 0.1656, 0.6109], ["C", 0.1676, 0.6672, 0.5983], ["C", 0.3335, 0.9989, 0.5979], ["C", 0.1705, 0.1695, 0.597], ["C", 0.3362, 0.5009, 0.5973], ["C", 0.5027, 0.8336, 0.5983], ["C", 0.5031, 0.3324, 0.5967], ["C", 0.6685, 0.6676, 0.5973], ["C", 0.8357, 0.9993, 0.5981], ["C", 0.6682, 0.1633, 0.5972], ["C", 0.8346, 0.4993, 0.5969], ["C", 0.0006, 0.8335, 0.5977], ["C", 0.0011, 0.3332, 0.5975], ["Si", 0.1665, 0.6668, 0.5558], ["Si", 0.3328, 0.9992, 0.5553], ["Si", 0.1671, 0.1672, 0.5551], ["Si", 0.3335, 0.5001, 0.5552], ["Si", 0.5007, 0.8333, 0.5556], ["Si", 0.5005, 0.333, 0.5547], ["Si", 0.6671, 0.6673, 0.5552], ["Si", 0.8334, 0.9994, 0.5556], ["Si", 0.6669, 0.1658, 0.5551], ["Si", 0.8338, 0.5001, 0.5551], ["Si", 0.0001, 0.8331, 0.5556], ["Si", 0.0001, 0.3333, 0.5554], ["C", 0.1667, 0.5, 0.5413], ["C", 0.3333, 0.8333, 0.5413], ["C", 0.1667, 1.0, 0.5413], ["C", 0.3333, 0.3333, 0.5413], ["C", 0.5, 0.6667, 0.5413], ["C", 0.5, 0.1667, 0.5413], ["C", 0.6667, 0.5, 0.5413], ["C", 0.8333, 0.8333, 0.5413], ["C", 0.6667, 1.0, 0.5413], ["C", 0.8333, 0.3333, 0.5413], ["C", 0.0, 0.6667, 0.5413], ["C", 0.0, 0.1667, 0.5413], ["Si", 0.1667, 0.5, 0.499], ["Si", 0.3333, 0.8333, 0.499], ["Si", 0.1667, 1.0, 0.499], ["Si", 0.3333, 0.3333, 0.499], ["Si", 0.5, 0.6667, 0.499], ["Si", 0.5, 0.1667, 0.499], ["Si", 0.6667, 0.5, 0.499], ["Si", 0.8333, 0.8333, 0.499], ["Si", 0.6667, 1.0, 0.499], ["Si", 0.8333, 0.3333, 0.499], ["Si", 0.0, 0.6667, 0.499], ["Si", 0.0, 0.1667, 0.499], ["C", 0.1667, 0.6667, 0.4849], ["C", 0.3333, 0.0, 0.4849], ["C", 0.1667, 0.1667, 0.4849], ["C", 0.3333, 0.5, 0.4849], ["C", 0.5, 0.8333, 0.4849], ["C", 0.5, 0.3333, 0.4849], ["C", 0.6667, 0.6667, 0.4849], ["C", 0.8333, 0.0, 0.4849], ["C", 0.6667, 0.1667, 0.4849], ["C", 0.8333, 0.5, 0.4849], ["C", 0.0, 0.8333, 0.4849], ["C", 0.0, 0.3333, 0.4849], ["Si", 0.1667, 0.6667, 0.4428], ["Si", 0.3333, 0.0, 0.4428], ["Si", 0.1667, 0.1667, 0.4428], ["Si", 0.3333, 0.5, 0.4428], ["Si", 0.5, 0.8333, 0.4428], ["Si", 0.5, 0.3333, 0.4428], ["Si", 0.6667, 0.6667, 0.4428], ["Si", 0.8333, 0.0, 0.4428], ["Si", 0.6667, 0.1667, 0.4428], ["Si", 0.8333, 0.5, 0.4428], ["Si", 0.0, 0.8333, 0.4428], ["Si", 0.0, 0.3333, 0.4428], ["C", 1.0, 0.5, 0.4289], ["C", 0.1667, 0.8333, 0.4289], ["C", 0.0, 0.0, 0.4289], ["C", 0.1667, 0.3333, 0.4289], ["C", 0.3333, 0.6667, 0.4289], ["C", 0.3333, 0.1667, 0.4289], ["C", 0.5, 0.5, 0.4289], ["C", 0.6667, 0.8333, 0.4289], ["C", 0.5, 1.0, 0.4289], ["C", 0.6667, 0.3333, 0.4289], ["C", 0.8333, 0.6667, 0.4289], ["C", 0.8333, 0.1667, 0.4289], ["Si", 1.0, 0.5, 0.3867], ["Si", 0.1667, 0.8333, 0.3867], ["Si", 0.0, 0.0, 0.3867], ["Si", 0.1667, 0.3333, 0.3867], ["Si", 0.3333, 0.6667, 0.3867], ["Si", 0.3333, 0.1667, 0.3867], ["Si", 0.5, 0.5, 0.3867], ["Si", 0.6667, 0.8333, 0.3867], ["Si", 0.5, 1.0, 0.3867], ["Si", 0.6667, 0.3333, 0.3867], ["Si", 0.8333, 0.6667, 0.3867], ["Si", 0.8333, 0.1667, 0.3867], ["C", 0.1667, 0.6667, 0.3726], ["C", 0.3333, 0.0, 0.3726], ["C", 0.1667, 0.1667, 0.3726], ["C", 0.3333, 0.5, 0.3726], ["C", 0.5, 0.8333, 0.3726], ["C", 0.5, 0.3333, 0.3726], ["C", 0.6667, 0.6667, 0.3726], ["C", 0.8333, 0.0, 0.3726], ["C", 0.6667, 0.1667, 0.3726], ["C", 0.8333, 0.5, 0.3726], ["C", 0.0, 0.8333, 0.3726], ["C", 0.0, 0.3333, 0.3726], ["H", 0.1667, 0.6667, 0.3487], ["H", 0.3333, 0.0, 0.3487], ["H", 0.1667, 0.1667, 0.3487], ["H", 0.3333, 0.5, 0.3487], ["H", 0.5, 0.8333, 0.3487], ["H", 0.5, 0.3333, 0.3487], ["H", 0.6667, 0.6667, 0.3487], ["H", 0.8333, 0.0, 0.3487], ["H", 0.6667, 0.1667, 0.3487], ["H", 0.8333, 0.5, 0.3487], ["H", 0.0, 0.8333, 0.3487], ["H", 0.0, 0.3333, 0.3487], ["Si", 0.9973, 0.5077, 0.9985], ["Si", 0.1685, 0.8355, 0.0003], ["Si", 0.9923, 0.9965, 0.0032], ["Si", 0.1636, 0.3361, 0.9986], ["Si", 0.3364, 0.6697, 0.0002], ["Si", 0.3207, 0.159, 0.9997], ["Si", 0.4944, 0.4939, 0.9978], ["Si", 0.6642, 0.8286, 0.9994], ["Si", 0.5017, 0.9997, 0.9998], ["Si", 0.6643, 0.3297, 1.0], ["Si", 0.83, 0.6666, 0.9994], ["Si", 0.8339, 0.169, 0.0011], ["C", 0.1665, 0.6683, 0.0138], ["C", 0.3332, 0.001, 0.0139], ["C", 0.1616, 0.1679, 0.0141], ["C", 0.3317, 0.4986, 0.0131], ["C", 0.501, 0.8341, 0.0144], ["C", 0.4939, 0.3277, 0.0121], ["C", 0.661, 0.6618, 0.0137], ["C", 0.8276, 0.9978, 0.0152], ["C", 0.666, 0.1668, 0.0146], ["C", 0.8295, 0.4989, 0.0137], ["C", 0.0002, 0.8328, 0.0141], ["C", 0.0004, 0.3392, 0.0133], ["Si", 0.1664, 0.6667, 0.0559], ["Si", 0.3335, 0.0003, 0.0561], ["Si", 0.1662, 0.1676, 0.0563], ["Si", 0.3332, 0.4996, 0.0556], ["Si", 0.5007, 0.8335, 0.0561], ["Si", 0.4988, 0.3323, 0.0555], ["Si", 0.6649, 0.6653, 0.0557], ["Si", 0.8313, 0.9991, 0.0566], ["Si", 0.6665, 0.1666, 0.0563], ["Si", 0.8328, 0.4994, 0.0558], ["Si", 0.0002, 0.8327, 0.0562], ["Si", 0.0006, 0.3352, 0.0557], ["C", 0.1667, 0.5, 0.0701], ["C", 0.3333, 0.8333, 0.0701], ["C", 0.1667, 1.0, 0.0701], ["C", 0.3333, 0.3333, 0.0701], ["C", 0.5, 0.6667, 0.0701], ["C", 0.5, 0.1667, 0.0701], ["C", 0.6667, 0.5, 0.0701], ["C", 0.8333, 0.8333, 0.0701], ["C", 0.6667, 1.0, 0.0701], ["C", 0.8333, 0.3333, 0.0701], ["C", 0.0, 0.6667, 0.0701], ["C", 0.0, 0.1667, 0.0701], ["Si", 0.1667, 0.5, 0.1123], ["Si", 0.3333, 0.8333, 0.1123], ["Si", 0.1667, 1.0, 0.1123], ["Si", 0.3333, 0.3333, 0.1123], ["Si", 0.5, 0.6667, 0.1123], ["Si", 0.5, 0.1667, 0.1123], ["Si", 0.6667, 0.5, 0.1123], ["Si", 0.8333, 0.8333, 0.1123], ["Si", 0.6667, 1.0, 0.1123], ["Si", 0.8333, 0.3333, 0.1123], ["Si", 0.0, 0.6667, 0.1123], ["Si", 0.0, 0.1667, 0.1123], ["C", 0.1667, 0.6667, 0.1264], ["C", 0.3333, 0.0, 0.1264], ["C", 0.1667, 0.1667, 0.1264], ["C", 0.3333, 0.5, 0.1264], ["C", 0.5, 0.8333, 0.1264], ["C", 0.5, 0.3333, 0.1264], ["C", 0.6667, 0.6667, 0.1264], ["C", 0.8333, 0.0, 0.1264], ["C", 0.6667, 0.1667, 0.1264], ["C", 0.8333, 0.5, 0.1264], ["C", 0.0, 0.8333, 0.1264], ["C", 0.0, 0.3333, 0.1264], ["Si", 0.1667, 0.6667, 0.1685], ["Si", 0.3333, 0.0, 0.1685], ["Si", 0.1667, 0.1667, 0.1685], ["Si", 0.3333, 0.5, 0.1685], ["Si", 0.5, 0.8333, 0.1685], ["Si", 0.5, 0.3333, 0.1685], ["Si", 0.6667, 0.6667, 0.1685], ["Si", 0.8333, 0.0, 0.1685], ["Si", 0.6667, 0.1667, 0.1685], ["Si", 0.8333, 0.5, 0.1685], ["Si", 0.0, 0.8333, 0.1685], ["Si", 0.0, 0.3333, 0.1685], ["C", 1.0, 0.5, 0.1824], ["C", 0.1667, 0.8333, 0.1824], ["C", 0.0, 0.0, 0.1824], ["C", 0.1667, 0.3333, 0.1824], ["C", 0.3333, 0.6667, 0.1824], ["C", 0.3333, 0.1667, 0.1824], ["C", 0.5, 0.5, 0.1824], ["C", 0.6667, 0.8333, 0.1824], ["C", 0.5, 1.0, 0.1824], ["C", 0.6667, 0.3333, 0.1824], ["C", 0.8333, 0.6667, 0.1824], ["C", 0.8333, 0.1667, 0.1824], ["Si", 1.0, 0.5, 0.2247], ["Si", 0.1667, 0.8333, 0.2247], ["Si", 0.0, 0.0, 0.2247], ["Si", 0.1667, 0.3333, 0.2247], ["Si", 0.3333, 0.6667, 0.2247], ["Si", 0.3333, 0.1667, 0.2247], ["Si", 0.5, 0.5, 0.2247], ["Si", 0.6667, 0.8333, 0.2247], ["Si", 0.5, 1.0, 0.2247], ["Si", 0.6667, 0.3333, 0.2247], ["Si", 0.8333, 0.6667, 0.2247], ["Si", 0.8333, 0.1667, 0.2247], ["C", 0.1667, 0.6667, 0.2388], ["C", 0.3333, 0.0, 0.2388], ["C", 0.1667, 0.1667, 0.2388], ["C", 0.3333, 0.5, 0.2388], ["C", 0.5, 0.8333, 0.2388], ["C", 0.5, 0.3333, 0.2388], ["C", 0.6667, 0.6667, 0.2388], ["C", 0.8333, 0.0, 0.2388], ["C", 0.6667, 0.1667, 0.2388], ["C", 0.8333, 0.5, 0.2388], ["C", 0.0, 0.8333, 0.2388], ["C", 0.0, 0.3333, 0.2388], ["H", 0.1667, 0.6667, 0.2626], ["H", 0.3333, 0.0, 0.2626], ["H", 0.1667, 0.1667, 0.2626], ["H", 0.3333, 0.5, 0.2626], ["H", 0.5, 0.8333, 0.2626], ["H", 0.5, 0.3333, 0.2626], ["H", 0.6667, 0.6667, 0.2626], ["H", 0.8333, 0.0, 0.2626], ["H", 0.6667, 0.1667, 0.2626], ["H", 0.8333, 0.5, 0.2626], ["H", 0.0, 0.8333, 0.2626], ["H", 0.0, 0.3333, 0.2626], ["N", 0.5767, 0.8068, 0.8402], ["O", 0.0054, 0.2897, 0.808], ["O", 0.0195, 0.3418, 0.6967], ["N", 0.8571, 0.6418, 0.7642], ["Al", 0.8163, 0.2859, 0.8785], ["N", 0.702, 0.8207, 0.7422], ["Al", 0.6955, 0.0049, 0.6765], ["N", 0.0032, 0.5263, 0.9589], ["N", 0.8757, 0.6039, 0.8505], ["Al", 0.214, 0.6749, 0.7321], ["Al", 0.9636, 0.7736, 0.8737], ["Al", 0.8649, 0.6519, 0.8093], ["N", 0.4813, 0.6831, 0.9072], ["N", 0.6749, 0.323, 0.6487], ["Al", 0.3795, 0.6907, 0.8256], ["Al", 0.5387, 0.8321, 0.7348], ["Al", 0.7662, 0.8395, 0.8258], ["Al", 0.4363, 0.3826, 0.719], ["Al", 0.6769, 0.1567, 0.9416], ["N", 0.3355, 0.6674, 0.6507], ["O", 0.8526, 0.2116, 0.7542], ["O", 0.6569, 0.3129, 0.9625], ["Al", 0.9954, 0.2487, 0.8465], ["O", 0.1488, 0.9118, 0.8563], ["N", 0.8222, 0.8388, 0.8695], ["Al", 0.8364, 0.3227, 0.6706], ["O", 0.9868, 0.4029, 0.8593], ["Al", 0.4839, 0.1533, 0.8806], ["O", 0.9792, 0.082, 0.918], ["O", 0.1862, 0.531, 0.9168], ["Al", 0.5526, 0.3577, 0.9363], ["N", 0.693, 0.5183, 0.9139], ["Al", 0.686, 0.175, 0.7347], ["O", 0.5157, 0.8417, 0.6945], ["O", 0.1852, 0.6734, 0.6934], ["O", 0.3179, 0.825, 0.9171], ["N", 0.6853, 0.1658, 0.6942], ["Al", 0.6069, 0.7142, 0.8753], ["O", 0.2026, 0.8321, 0.7477], ["N", 0.823, 0.6683, 0.9626], ["N", 0.0169, 0.0117, 0.6501], ["Al", 0.1865, 0.6804, 0.9442], ["Al", 0.3671, 0.5264, 0.7625], ["O", 0.0813, 0.1529, 0.8616], ["N", 0.4597, 0.1691, 0.919], ["Al", 0.9064, 0.0302, 0.8819], ["N", 0.1752, 0.3425, 0.6502], ["N", 0.6603, 0.2993, 0.8653], ["O", 0.6862, 0.3356, 0.7466], ["O", 0.494, 0.9991, 0.6489], ["Al", 0.0494, 0.6867, 0.7688], ["Al", 0.3377, 0.3398, 0.6673], ["Al", 0.6296, 0.0013, 0.8479], ["O", 0.0415, 0.6435, 0.8066], ["N", 0.5221, 0.0042, 0.7484], ["Al", 0.5338, 0.3337, 0.7666], ["N", 0.4866, 0.4819, 0.9575], ["Al", 0.3321, 0.5184, 0.9414], ["Al", 0.1587, 0.5013, 0.6686], ["N", 0.995, 0.4952, 0.6509], ["O", 0.1922, 0.8412, 0.9629], ["N", 0.6765, 0.831, 0.6529], ["N", 0.8299, 0.6606, 0.6502], ["Al", 0.702, 0.4912, 0.8731], ["Al", 0.0393, 0.5777, 0.8443], ["Al", 0.576, 0.2431, 0.828], ["Al", 0.6622, 0.6486, 0.9442], ["Al", 0.5237, 0.5056, 0.819], ["N", 0.841, 0.1762, 0.963], ["N", 0.1883, 0.3449, 0.7538], ["Al", 0.1231, 0.1485, 0.9476], ["O", 0.8349, 0.0027, 0.8015], ["N", 0.6689, 0.8243, 0.96], ["N", 0.5228, 0.4952, 0.7518], ["O", 0.51, 0.4925, 0.6467], ["N", 0.1976, 0.1831, 0.6962], ["Al", 0.3511, 0.9958, 0.9417], ["O", 0.5211, 0.3418, 0.6896], ["O", 0.9395, 0.8457, 0.8113], ["N", 0.3457, 0.676, 0.9622], ["O", 0.9792, 0.0054, 0.9668], ["N", 0.372, 0.1928, 0.7447], ["Al", 0.5001, 0.978, 0.7882], ["Al", 0.3533, 0.0124, 0.7346], ["Al", 0.3104, 0.6788, 0.8937], ["N", 0.6436, 0.1158, 0.8113], ["O", 0.4022, 0.5038, 0.694], ["O", 0.9365, 0.8288, 0.6994], ["Al", 0.1842, 0.0211, 0.6707], ["O", 0.6762, 0.0024, 0.9197], ["Al", 0.1846, 0.3203, 0.7959], ["N", 0.2426, 0.6811, 0.8552], ["Al", 0.844, 0.5041, 0.7363], ["N", 0.371, 0.6853, 0.749], ["O", 0.5736, 0.5428, 0.8578], ["Al", 0.5287, 0.1694, 0.6737], ["O", 0.8396, 0.3084, 0.9166], ["O", 0.004, 0.7103, 0.9069], ["O", 0.3394, 0.1731, 0.6477], ["O", 0.471, 0.9883, 0.8656], ["O", 0.8348, 0.5126, 0.6961], ["O", 0.3864, 0.1586, 0.8476], ["N", 0.3522, 0.5118, 0.8068], ["Al", 0.3291, 0.8338, 0.6704], ["Al", 0.8769, 0.9195, 0.7242], ["Al", 0.8265, 0.1613, 0.7932], ["N", 0.1632, 0.8382, 0.6525], ["Al", 0.6944, 0.6666, 0.7616], ["O", 0.6821, 0.668, 0.8038], ["Al", 0.5164, 0.8394, 0.9393], ["O", 0.2758, 0.1274, 0.9624], ["N", 0.0314, 0.5309, 0.7452], ["O", 0.352, 0.0066, 0.6938], ["Al", 0.0289, 0.3573, 0.7381], ["Al", 0.9934, 0.6582, 0.6702], ["O", 0.021, 0.0203, 0.7504], ["N", 0.5717, 0.3743, 0.8052], ["Al", 0.2959, 0.8753, 0.8483], ["O", 0.8627, 0.0331, 0.6957], ["Al", 0.4928, 0.6797, 0.6717], ["Al", 0.9889, 0.3542, 0.9435], ["Al", 0.0019, 0.0042, 0.7903], ["Al", 0.1972, 0.0966, 0.8416], ["N", 0.1707, 0.1479, 0.8047], ["Al", 0.8577, 0.8417, 0.6653], ["N", 0.8156, 0.1209, 0.8629], ["O", 0.8394, 0.1666, 0.6487], ["Al", 0.0327, 0.1773, 0.6752], ["N", 0.1594, 0.3348, 0.9578], ["N", 0.5076, 0.0011, 0.9614], ["Al", 0.1884, 0.1752, 0.7385], ["Al", 0.8819, 0.5915, 0.9343], ["Al", 0.681, 0.4806, 0.6675], ["Al", 0.8203, 0.0056, 0.9452], ["O", 0.3619, 0.8539, 0.8108]]}, "definitions": "The barrier for holes is the channel's valence edge less the insulator's, and that for electrons is the insulator's conduction edge less the channel's. By our own rule, the glass's valence edge passes over one filled level for every 20 anions, which in oxides usually puts it 0.2 to 0.7 eV under the highest, and with nitrogen can put it further. Its conduction edge passes over up to as many empty levels that are spread over fewer than ten atoms.", "run_times": ["r²SCAN and HSE06 on the channel's crystal (8 atoms): 8 s on 16 vCPUs (Intel Xeon).", "melt, quench and vibrations of the glass with PET-MAD, 6 runs (132 atoms): 2,852 to 2,933 s each on 4 vCPUs (AMD EPYC).", "r²SCAN relaxation of the glass in the DFT code, 6 runs (132 atoms): 133 to 817 s each on 16 vCPUs (AMD EPYC, Intel Xeon).", "levels of the glass in the DFT code, once with HSE06 and twice with dielectric-dependent PBE0, 6 runs (132 atoms): 118 to 254 s each on 16 vCPUs (AMD EPYC, Intel Xeon).", "melt and quench of the insulator on the channel with PET-MAD, 10 runs (303 atoms): 832 to 2,089 s each on 16 vCPUs (AMD EPYC, Intel Xeon).", "r²SCAN relaxation of the stack in the DFT code, 10 runs (399 atoms): 154 to 648 s each on 16 vCPUs (AMD EPYC, Intel Xeon)."]}